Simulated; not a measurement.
{"formula": "Sr6Te5Se", "space_group": "C2/m", "property": "band gap", "method": {"name": "HSE06, without phonons or spin–orbit coupling, but for the values that name the coupling", "program": "dft", "known_error": "In our tests on 150 semiconductors to which it gave 1 to 4 eV, HSE06 missed the measured gap by 0.3 eV on average, and was up to about 1 eV too narrow in ionic ones."}, "notes": ["HSE06's band edges were sought on its k-mesh, at points where the ground state's bands lie at or near their edges, and where its own levels pointed to a narrower gap. So a place that symmetry doesn't fix is usually taken from those bands, and is only rough.", "The change that spin–orbit coupling makes to the gap is from HSE06 made self-consistent with it.", "In our tests on 16 gaps under 4 eV, HSE06 with the coupling was 0.2 eV narrower than measured on average, and it can be 1 eV narrower in an ionic crystal.", "Coordinates of k are in the reciprocal axes of the conventional cell."], "structure": {"cell": {"a": 8.083, "b": 13.996, "c": 8.078, "beta": 109.49}, "sites": [["Sr", "4i", 0.259, 0, 0.7451], ["Sr", "8j", 0.2429, 0.3385, 0.7443], ["Te", "2a", 0, 0, 0], ["Te", "4g", 0, 0.3309, 0], ["Te", "4h", 0, 0.1664, 0.5], ["Se", "2d", 0, 0.5, 0.5]], "relaxed_in": "r²SCAN+rVV10", "starting_structure": "a calculated one from the Alexandria database"}, "values": {"band_gap_eV": 2.49, "gap_type": "indirect", "valence_top_at": "Γ", "conduction_bottom_at": "zone-boundary point k = (0.5, 0.5, −0.5)", "least_direct_gap_eV": 3.07, "least_direct_gap_at": "near k = (0, 0.82, 0)", "band_gap_with_spin_orbit_eV": 2.21, "least_direct_gap_with_spin_orbit_eV": 2.87}, "ground_state": {"method": "r²SCAN+rVV10", "program": "dft", "energy_above_hull_meV_per_atom": 11, "band_gap_eV": 2.12, "band_gap_with_spin_orbit_eV": 1.86, "magnetic_order": "none"}, "run_times": {"this_property": ["HSE06 single point with band energies, 3 runs (12 atoms): from 13 s (8 k-points, bands at 1 k-point) to 27 s (3×3×3 k-mesh, bands at 5 k-points) on 16 vCPUs (AMD EPYC), summing to 59 s.", "HSE06+SOC single point with band energies (12 atoms, 8 k-points, bands at 1 k-point): 38 s on 32 vCPUs (AMD EPYC).", "Together these used 36 vCPU-minutes."]}}